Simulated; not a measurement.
{"formula": "SnCO3", "space_group": "Pnma", "property": "effective masses", "method": {"name": "r²SCAN without spin–orbit coupling or phonons, as the bare bands' conductivity masses, averaged over each edge's carriers at 300 K", "program": "The DFT code and BoltzTraP2 26.3.1", "known_error": "In our tests against HSE06 with spin–orbit coupling, r²SCAN's mean masses were 8% off for the electrons of 12 semiconductors and 13% off for the holes of nine, which were mostly too light."}, "notes": ["A carrier's mass is the harmonic mean over directions.", "The distance to the next band is the least at one k-point, among the states within 0.1 eV of the edge.", "Spin–orbit coupling on its heavy atoms can change the masses markedly.", "Coordinates of k are in the reciprocal axes of the conventional cell.", "The remaining notes are on the crystal's structure and ground state.", "The gap in r²SCAN is typically 20 to 30% too narrow, by our tests."], "caution": "The crystal's structure or ground state is in some doubt; see the notes after the results.", "values": {"electron_mass_mₑ": 1.3, "electron_masses_by_direction_mₑ": {"along b": 0.7, "along c": 1.9, "along a": 3.3}, "electron_density_of_states_mass_mₑ": 2.3, "effective_density_of_conduction_states_at_300_K_per_cm3": 8.6e+19, "conduction_bottom_at": "near k = (0.13, 0, 0)", "distance_to_the_next_conduction_band_eV": 0.14, "hole_mass_mₑ": 1.3, "hole_masses_by_direction_mₑ": {"along b": 0.67, "along c": 1.8, "along a": 5.1}, "hole_density_of_states_mass_mₑ": 3.1, "effective_density_of_valence_states_at_300_K_per_cm3": 1.4e+20, "valence_top_at": "zone-boundary point k = (0, 0.5, 0)", "distance_to_the_next_valence_band_eV": 0.0}, "structure": {"cell": {"a": 5.628, "b": 5.173, "c": 9.712}, "sites": [["Sn", "4c", 0.1442, 0.25, 0.1176], ["C", "4c", 0.1858, 0.25, 0.8316], ["O", "4c", 0.2079, 0.25, 0.7049], ["O", "8d", 0.174, 0.0381, 0.9068]], "relaxed_in": "r²SCAN", "starting_structure": "a calculated one from the Alexandria database"}, "ground_state": {"method": "r²SCAN", "program": "dft", "energy_above_hull_meV_per_atom": 194, "magnetic_order": "none"}, "notes_on_the_results": {"notes": ["Two bands meet at the valence top, to within 5 meV.", "The remaining notes are on the crystal's structure and ground state.", "The crystal's relaxation moved far from the starting structure.", "Another structure of this formula, one built by analogy with a form of PbCO₃, in space group Pnma too but with its atoms arranged differently, lies 37 meV per atom below the crystal."]}, "run_times": {"this_property": ["r²SCAN single point with band energies, 6 runs (20 atoms, 36 k-points): from 9 s (bands at 42 k-points) to 46 s (bands at 249 k-points) on 16 vCPUs (Intel Xeon), summing to 2.1 min.", "r²SCAN single point with band energies (20 atoms, 36 k-points, bands at 2 k-points): 10 s on 4 vCPUs (Intel Xeon).", "BoltzTraP2, band interpolation and Boltzmann transport (20 atoms, 6 bands, 756 irreducible k-points): 15 s on 4 vCPUs (AMD EPYC).", "Together these used 36 vCPU-minutes."]}}